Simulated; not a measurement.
{"kind": "a ferroelectric domain wall's energy and its barrier to moving", "material": "AgI", "phase": "wurtzite (P6₃mc), whose non-polar parent has flat hexagonal layers. That phase is assumed, and needn't be the stable one, nor switch in practice", "condition": "a bulk crystal strained across its polar axis, by −3% in both directions, with c relaxed, as in a film", "wall": "180° wall on (11-20), the armchair inversion boundary", "method": "Plane-wave PAW DFT at 0 K, with no applied field and no zero-point energy, in our DFT code, whose builds are named with the runs below. The main method is r²SCAN+rVV10, on whose forces the structures were relaxed. The periodic cell has 60 sites and two walls, and is 33 Å long. Its first two vectors are the single domain's, and its third was free, under that domain's own stress, so that the energies are enthalpies. The two domains were joined at a plane and relaxed, from 3 starts. The learned potential PET-MAD then relaxed 15 shaken or shifted copies of one wall, and found no other low form that passed our tests. In these soft halides the lower structures that such a search finds are mostly no single flat wall, as further rows reverse or cations leave their columns, though some are another form of one. So the wall was kept as the plain join relaxed, in every method. The step is a climbing elastic band of 15 images, on which one wall moves by 2.23 Å to its next like place, everywhere at once. PET-MAD relaxed 4 starting paths, and DFT 1 of them, with steps that the potential proposed. All that was done again in r²SCAN and PBEsol, each from its own relaxed crystal. The values in LDA and HSE06 are single points on the main method's structures, stretched to each one's own lattice, which tend to agree better than separate relaxations would. Our DFT code's energies are on a 3×3×1 k-mesh through Γ, where the relaxations had it shifted, at a cutoff of 420 eV (330 in HSE06). Its search for lower electronic states was on for each of those points, which were closed shells, without spin. A real wall moves far more easily, by small nuclei and with the help of heat.", "numerical_checks": "In a few early wurtzites and PbTiO₃, VASP's wall energies and barriers on the same structures lay within 3% of these. In 19 walls a search three times as wide changed no energy by over 0.1%, and lowered no barrier by over 3.4 mJ/m² (7%). In short cells of 17 wurtzites and PbTiO₃ the RPA's wall energies lay 3 to 14% over r²SCAN's, and its barriers within 9%. In AgI, CuI and CuBr its energies were 25 to 290% higher, and its barriers up to 41%. In nine fluorites its energies lay within 3%, but for the Pbca wall's, which were about 10 mJ/m² (35 to 71%) lower, and its barriers were up to 54% higher. In longer cells GaN's values moved by under 1%, and the energy and barrier of PbTiO₃'s 90° wall by 1.5 and 11%.", "series": ["The 180° wall on (11-20), the armchair inversion boundary, in bulk AgI that is strained across its polar axis, changing the biaxial strain"], "lab_check": "No measured barrier or binding energy was found, nor any directly measured wall energy, so those are unchecked. The main method met five of six marks on walls' structure and gap, which were set beforehand. At GaN's (10-10) wall one domain's Ga layers lie 7.5 pm along c from the other's N layers, against a measured 8 ± 1 (7% less), and the wall expands by 4.7 pm, against 0 ± 4, which is the miss (1.7% of the planes' spacing; Labat et al., doi:10.1021/acsnano.5b03857). That plane is lower than (11-20), as is seen. The gap there is unchanged within 0.4%, where luminescence suggests a fall of 0.55% (arXiv:1607.04036). That met its mark only barely, so small changes of a gap shouldn't be trusted. In GaN with 31% Sc, the steps between facing columns are 2% larger for the metals, and 15% smaller for N, than those imaged in a film that its authors modelled at that share (arXiv:2312.08645).", "doubts": ["Some of these results are doubtful; see the notes after them."], "wall_energy_mJ_per_m2": {"r²SCAN+rVV10": -2.2, "r²SCAN": 18.3, "PBEsol": 14.5, "LDA": 5.4, "HSE06": 69.4}, "lower_structures_that_aren't_counted": "The search, or a dip in a band, lowered the cell by 10 mJ/m² in r²SCAN and 15 mJ/m² in PBEsol, so the plain join is only metastable there.", "barrier_to_one_step_mJ_per_m2": {"r²SCAN+rVV10": 37.2, "r²SCAN": 42.2, "PBEsol": 52.7, "LDA": 58.8, "HSE06": 50.5}, "agreement": "The methods disagree on the sign of the wall's energy, and span 103% of the largest value. The methods agree on the sign of the barrier, and span 37% of the largest value.", "frame": "The wall lies in the xy plane, with the domain A above it and B below, and a step moves it upwards, so that B grows. From the non-polar parent, A's cations are shifted against its anions towards +x, and B's towards −x, and at a 90° wall both towards +z as well. A row is a line of atoms along x.", "in_r²SCAN+rVV10": {"single_domain": {"lattice_Å": {"a": 4.465, "c": 7.831}, "tensile_stress_GPa": {"a": -0.9, "c": 0.0}, "change_of_polarisation_as_the_wall_passes_by_Berry_phases_µC_per_cm2": 50.5}, "expansion_across_the_wall_pm": -25, "offset_of_A's_cation_lattice_from_B's_along_x_and_y_pm": [284, 0], "rows_across_the_wall": {"columns": "element, height above the wall (Å), shift along x (Å) from the middle of its three anions in the basal plane and the two along c", "rows": ["Ag -7.8 -1.121", "Ag -7.8 -1.121", "Ag -5.6 -1.164", "Ag -5.6 -1.163", "Ag -3.3 -1.111", "Ag -3.3 -1.110", "Ag -1.1 -1.289", "Ag -1.1 -1.289", "Ag 1.1 1.286", "Ag 1.1 1.286", "Ag 3.4 1.126", "Ag 3.4 1.126", "Ag 5.6 1.157", "Ag 5.6 1.157", "Ag 7.8 1.142", "Ag 7.8 1.142"]}, "bonds_and_charges": {"about": "An ion's neighbours are the counter-ions within 1.27 times the mean of its three shortest bonds.", "in_a_domain": {"Ag": {"ions_by_number_of_neighbours": {"4": 2}, "shortest_mean_longest_bond_Å": [2.78, 2.808, 2.818], "least_and_most_Bader_charge": [0.33, 0.33]}, "I": {"least_and_most_Bader_charge": [-0.33, -0.33]}}, "within_2.9_Å_of_the_wall": {"Ag": {"ions_by_number_of_neighbours": {"4": 4}, "shortest_mean_longest_bond_Å": [2.764, 2.844, 2.99], "least_and_most_Bader_charge": [0.32, 0.32]}, "I": {"least_and_most_Bader_charge": [-0.32, -0.32]}}, "the_same_at_the_top_of_the_step": {"Ag": {"ions_by_number_of_neighbours": {"4": 4}, "shortest_mean_longest_bond_Å": [2.718, 2.86, 3.343], "least_and_most_Bader_charge": [0.31, 0.33]}, "I": {"least_and_most_Bader_charge": [-0.35, -0.3]}}}, "step": {"wall's_area_in_the_cell_Å2": 60.6, "images'_energies_meV": [0, 15, 52, 73, 120, 143, 82, 9, -32, 48, 99, 135, 135, 101, 53, 15, 0], "share_of_the_step's_dipole_by_formal_charges": [0.0, 0.01, 0.02, 0.02, 0.04, 0.1, 0.27, 0.45, 0.51, 0.62, 0.79, 0.93, 0.94, 0.97, 0.98, 0.99, 1.0], "furthest_move": "Ag, by 2.78 Å", "order": "The cell's 2 moving rows go one after another."}}, "in_r²SCAN": {"lattice_Å": {"a": 4.511, "c": 7.87}, "tensile_stress_GPa": {"a": -0.9, "c": 0.0}, "change_of_polarisation_as_the_wall_passes_by_Berry_phases_µC_per_cm2": 48.8}, "in_PBEsol": {"lattice_Å": {"a": 4.424, "c": 7.714}, "tensile_stress_GPa": {"a": -1.2, "c": 0.0}, "change_of_polarisation_as_the_wall_passes_by_Berry_phases_µC_per_cm2": 50.4}, "band_edges": {"about": "On the k-mesh, with the potentials lined up in the middles of the domains.", "r²SCAN+rVV10": {"gap_of_a_single_domain_eV": 1.717, "gap_of_the_cell_with_walls_eV": 1.686, "shifts_of_its_valence_and_conduction_edges_eV": [-0.04, -0.07]}, "HSE06": {"gap_of_a_single_domain_eV": 2.464, "gap_of_the_cell_with_walls_eV": 2.408, "shifts_of_its_valence_and_conduction_edges_eV": [-0.04, -0.09]}}, "structure_in_r²SCAN+rVV10": {"about": "The atoms within 5.5 Å of the plane where the domains were joined, in Å.", "cell": [[7.831, 0.0, 0.0], [0.0, 7.734, 0.0], [0.001, 3.866, 32.98]], "atoms": ["I -0.281 5.087 -5.427", "I 3.635 2.391 -5.426", "Ag -1.353 6.383 -3.130", "Ag 2.563 1.095 -3.130", "I -0.222 1.215 -3.301", "I 3.693 6.262 -3.302", "Ag -1.431 2.549 -1.142", "Ag 2.485 4.928 -1.144", "I -0.263 5.095 -0.898", "I 3.652 2.382 -0.897", "Ag 1.468 6.403 1.158", "Ag 5.384 1.073 1.159", "I 0.301 1.218 0.892", "I 4.217 6.258 0.891", "Ag 1.409 2.533 3.092", "Ag 5.325 4.943 3.091", "I 0.269 5.084 3.327", "I 4.184 2.392 3.327", "I 0.310 1.203 5.371", "I 4.226 6.274 5.370"]}, "notes_on_the_results": {"doubts": ["In r²SCAN+rVV10: Even in the middles of the domains, atoms lie up to 0.12 Å from the perfect crystal's places, so the two walls may feel each other.", "The values are those of the plain join, though the search found a lower structure in at least one functional.", "In r²SCAN+rVV10: The band passes a form that lies at least 32 meV below both its ends (18% of its height), which the values leave out.", "In PBEsol: The band passes a form that lies at least 50 meV below both its ends (20% of its height), which the values leave out.", "A barrier is its band's top over that join, and the images can step over a well. "]}, "run_times": ["r²SCAN+rVV10 relaxation of the unit cell in our DFT code, with starts or steps proposed by the learned potential PET-MAD, and its Berry phases, 2 runs (4 atoms): 77 to 122 s each on 8 vCPUs (Intel Xeon).", "r²SCAN+rVV10 relaxations and elastic bands of a clean wall in our DFT code, with starts or steps proposed by the learned potential PET-MAD (60 atoms): 1,235 s on 16 vCPUs (AMD EPYC).", "r²SCAN+rVV10 elastic band in our DFT code, repeated with more images, with starts or steps proposed by the learned potential PET-MAD (60 atoms): 706 s on 16 vCPUs (AMD EPYC 9R45).", "r²SCAN+rVV10 single points in our DFT code, with a search for lower electronic states (60 atoms): 339 s on 16 vCPUs (Intel Xeon 6975P-C).", "LDA relaxation of the unit cell in our DFT code, with starts or steps proposed by the learned potential PET-MAD, and its Berry phases, 2 runs (4 atoms): 58 to 119 s each on 8 vCPUs (AMD EPYC 9755, Intel Xeon).", "LDA single points in our DFT code, with a search for lower electronic states (60 atoms): 263 s on 16 vCPUs (AMD EPYC 9755).", "HSE06 relaxation of the unit cell in our DFT code, with starts or steps proposed by the learned potential PET-MAD, 2 runs (4 atoms): 59 to 90 s each on 8 vCPUs (AMD EPYC 9755, Intel Xeon).", "HSE06 single points in our DFT code, with a search for lower electronic states (60 atoms): 41 s on one H100.", "r²SCAN relaxation of the unit cell in our DFT code, with starts or steps proposed by the learned potential PET-MAD, and its Berry phases, 2 runs (4 atoms): 77 to 78 s each on 8 vCPUs (Intel Xeon).", "r²SCAN relaxations and elastic bands of a clean wall in our DFT code, with starts or steps proposed by the learned potential PET-MAD, 2 runs (60 atoms): 1,731 to 2,529 s each on 16 vCPUs (AMD EPYC 9R45, Intel Xeon).", "r²SCAN single points in our DFT code, with a search for lower electronic states (60 atoms): 341 s on 16 vCPUs (Intel Xeon).", "PBEsol relaxation of the unit cell in our DFT code, with starts or steps proposed by the learned potential PET-MAD, and its Berry phases, 2 runs (4 atoms): 32 to 61 s each on 8 vCPUs (AMD EPYC).", "PBEsol relaxations and elastic bands of a clean wall in our DFT code, with starts or steps proposed by the learned potential PET-MAD, 2 runs (60 atoms): 2,675 to 2,815 s each on 16 vCPUs (AMD EPYC, Intel Xeon).", "PBEsol single points in our DFT code, with a search for lower electronic states (60 atoms): 114 s on 16 vCPUs (Intel Xeon)."]}